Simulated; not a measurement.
{"formula": "Rb2TeI6", "space_group": "Fm-3m", "property": "relaxed structure and ground state", "method": {"name": "BLYP", "program": "dft", "in_general": "The crystal is relaxed with density functional theory in a plane-wave PAW code, using BLYP, a GGA functional, with spin. DFT starts from a learned potential's guess (PET-MAD or PET-OMat) where that lies near the starting structure, and from the starting structure too where the guess goes far. A few collinear magnetic orders are tried wherever a moment survives, and the relaxation keeps the starting symmetry unless such an order lowers it. All this is at 0 K, for perfectly ordered crystals, without zero-point energy, spin–orbit coupling, a Hubbard U or long-range dispersion forces.", "caveats": ["Spin–orbit coupling, which is left out, may narrow this gap. In our tests on 207 iodides, pooled over methods from PBE and r²SCAN to hybrids and G₀W₀, it took 0.2 eV off the gap in the median, and up to 0.5."]}, "structure": {"cell": {"a": 12.416}, "sites": [["Rb", "8c", 0.25, 0.25, 0.25], ["Te", "4a", 0, 0, 0], ["I", "24e", 0.2444, 0, 0]], "relaxed_in": "BLYP", "starting_structure": "a calculated one from the Materials Cloud three-dimensional crystals database, as copied in the data set Massive Atomic Diversity", "before_relaxation": {"space_group": "Fm-3m", "cell": {"a": 11.494}, "sites": [["Rb", "8c", 0.25, 0.25, 0.25], ["Te", "4a", 0, 0, 0], ["I", "24e", 0.2546, 0, 0]]}}, "values": {"volume_Å3_per_atom": 53.17, "density_g_per_cm3": 3.68, "formation_energy_eV_per_atom": -0.774, "band_gap_eV": 1.35, "least_direct_gap_eV": 1.6, "magnetic_order": "none"}, "notes_on_the_results": {"notes": ["Relaxed Rb₂TeI₆: space group Fm-3m, 9 atoms in the primitive cell, 53.17 Å³ per atom, 3.68 g/cm³", "Neighbours: Rb has 12 I at 4.39 Å [RbI₁₂ cuboctahedron]. Te has 6 I at 3.03 Å [TeI₆ octahedron]. I has 1 Te at 3.03 Å and 4 Rb at 4.39 Å.", "Formation energy: −0.774 eV per atom, from bcc Rb (space group Im-3m), trigonal Te (space group P3_121) and solid I₂ (space group Cmce).", "Magnetism: no moments survive from a start with parallel spins.", "Band gap (BLYP): 1.35 eV, indirect, from Γ to L. The least direct gap is 1.60 eV, at L. Spin–orbit coupling, which is left out, may narrow this gap. In our tests on 207 iodides, pooled over methods from PBE and r²SCAN to hybrids and G₀W₀, it took 0.2 eV off the gap in the median, and up to 0.5."]}, "run_times": {"this_calculation": ["BLYP single point (9 atoms, 3×3×3 k-mesh, spin-polarised): 7 s on 4 vCPUs (AMD EPYC).", "BLYP relaxation, 2 runs (9 atoms): 7 s (3×3×3 k-mesh, 6 steps) and 14 s (5×5×5 k-mesh, 2 steps) on 4 vCPUs.", "BLYP single point with band energies, 3 runs (9 atoms, 3×3×3 k-mesh): from 6 s (bands at 7 k-points) to 11 s (bands at 13 k-points) on 4 vCPUs, summing to 26 s.", "Together these used 3.6 vCPU-minutes."]}}